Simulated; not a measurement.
{"formula": "B6Sb", "space_group": "R-3m", "property": "effective masses", "method": {"name": "r²SCAN without spin–orbit coupling or phonons, as the bare bands' conductivity masses, averaged over each edge's carriers at 300 K", "program": "The DFT code and BoltzTraP2 26.3.1", "known_error": "In our tests against HSE06 with spin–orbit coupling, r²SCAN's mean masses were 8% off for the electrons of 12 semiconductors and 13% off for the holes of nine, which were mostly too light."}, "notes": ["A carrier's mass is the harmonic mean over directions.", "The distance to the next band is the least at one k-point, among the states within 0.1 eV of the edge.", "Spin–orbit coupling on its heavy atoms can change the masses markedly.", "Coordinates of k are in the reciprocal axes of the conventional cell.", "The remaining notes are on the crystal's structure and ground state.", "The gap in r²SCAN is typically 20 to 30% too narrow, by our tests."], "values": {"electron_mass_mₑ": 0.22, "electron_masses_by_direction_mₑ": {"in the ab plane": 0.18, "along c": 0.39}, "electron_density_of_states_mass_mₑ": 0.23, "effective_density_of_conduction_states_at_300_K_per_cm3": 2.8e+18, "conduction_bottom_at": "zone-boundary point k = (0, 0, 1.5)", "distance_to_the_next_conduction_band_eV": 1.12, "hole_mass_mₑ": 0.56, "hole_masses_by_direction_mₑ": {"in the ab plane": 0.41, "along c": 1.9}, "hole_density_of_states_mass_mₑ": 2.4, "effective_density_of_valence_states_at_300_K_per_cm3": 9.4e+19, "valence_top_at": "near k = (0, 0.19, 0.42)", "distance_to_the_next_valence_band_eV": 0.0}, "structure": {"cell": {"a": 6.444, "c": 12.062}, "sites": [["B", "18h", 0.1015, 0.8985, 0.3806], ["B", "18h", 0.1418, 0.8582, 0.5275], ["Sb", "6c", 0, 0, 0.1104]], "relaxed_in": "r²SCAN", "starting_structure": "a calculated one from the Open Quantum Materials Database"}, "ground_state": {"method": "r²SCAN", "program": "dft", "energy_above_hull_meV_per_atom": 1, "magnetic_order": "none"}, "run_times": {"this_property": ["r²SCAN single point with band energies, 2 runs (14 atoms, 72 k-points): 8 s (bands at 50 k-points) and 8 s (bands at 1 k-point) on 4 vCPUs (AMD EPYC).", "r²SCAN single point with band energies, 5 runs (14 atoms, 72 k-points): from 6 s (bands at 263 k-points) to 8 s (bands at 320 k-points) on 16 vCPUs (AMD EPYC), summing to 36 s.", "BoltzTraP2, band interpolation and Boltzmann transport (14 atoms, 5 bands, 789 irreducible k-points): 50 s on 4 vCPUs (AMD EPYC).", "Together these used 14 vCPU-minutes."]}}